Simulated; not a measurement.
{"property": "binding of a point defect to a dislocation", "host": "AlP", "host_structure": "zinc-blende", "dislocation": "30° Shockley partial", "burgers_vector": "1/6⟨112⟩, 2.24 Å long", "line": "⟨110⟩", "glide_plane": "{111}", "core": "P core", "form": "glide set, with its core atoms paired along the line", "defect": "interstitial F", "series": ["Interstitials at the 30° Shockley partial (P core) in AlP, by defect", "Interstitial F at the dislocations of AlP, by dislocation"], "definition": "The defect's energy in the perfect crystal less that at its best place found at the core, each over the same cell without it, so that a positive value means attraction. The defect is defined by the atoms added and removed, and may take any shape. The main value has the Fermi level at the middle of each method's own gap, and on each side the charge that HSE06 makes stable there, among those found. The cores' own bands keep their filling.", "cell": "A periodic cell of 576 atoms, 15.5 Å long along the line, has two straight dislocations of opposite sign, joined by a ribbon of intrinsic stacking fault. Each lies 19 Å from the nearest other, and the cell was strained to cancel its mean stress, except along the line. The two cores are chemically unlike, and can carry opposite charges, which shifts each one's electrostatic potential. One dislocation takes the defect.", "method": "Plane-wave PAW DFT in our DFT code, at 0 K, with no vibrations or spin–orbit coupling. Every run has a cutoff of 330 eV (the middle of its fade, and below the program's default for many elements) and Gaussian smearing of 0.01 eV. r²SCAN relaxed the structures, at its own lattice. The values in HSE06 and a dielectric-dependent r²SCAN hybrid (13.6% exact exchange, which is 1/ε∞ in r²SCAN) are single points on those. Each supercell's energy follows our DFT code's search for lower electronic states, magnetic ones included. The reference is a perfect supercell of 576 atoms with the same length along the line. Forces are under 0.02 eV/Å, at the k-point (¼, ¼, ¼). Charged cells have Kumagai and Oba's correction, with r²SCAN's static permittivity (a mean of 9.5), and the two cells are aligned by the potential at the atoms farthest from the cores. A charge counts only where our own test finds its carriers bound to the defect, and not spread through the cell or along a core. A carrier that only a hybrid's own relaxation would trap is missed.", "search": "At the core the learned potential PET-MAD made 96 relaxations, from unlike hollows and other places and from random leaps. At each charge of the main search another learned potential relaxed 76 starts. DFT relaxed 8 structures: the lowest of those, and at other charges its own lowest and some with a bond opened. The perfect crystal was searched likewise, with 9 in DFT.", "known_errors": "This kind of calculation missed its small check against measurements. In Si, r²SCAN binds neutral O 44% and neutral B 90% more strongly than measured, and neutral Au 53% more weakly, though measurements average over sites. A weaker check of sites, mostly against images of nitride alloys, passed with 9 of 10: in eight cases in GaN, AlN and diamond (four from one experiment) r²SCAN puts the solute on the observed side of the core, as its size alone would, and in GaN it picks the dislocation that gathers more Al, but not the one that gathers more Mg. Binding energies in other hosts, and the charge levels, are unchecked. In 15 repeats, a cell with 1.8 times the atoms changed r²SCAN's binding by 0.025 eV (3%) on average, and by up to 0.08 eV (20%) for a charged dopant in GaAs. In 5, a longer line changed it by 0.016 eV (1%) on average. In 29 random cases, two searches from different seeds, one twice as wide and neither with exchanges of atoms, gave main values within 0.05 eV in 25. For a vacancy and an interstitial in SiC they differed by 0.6 and 0.7 eV (19 and 66%). In 6 cases the energy at some charge differed by over 0.1 eV, so the other charges and the levels are less sure. On 67 bindings in 14 semiconductors, r²SCAN in VASP differed by 0.024 eV (2%) on average, and at most by 0.18 eV (43%), for Cu in InP. That leaves out five in which VASP ended in another spin state, and those in which it gave no value. In 58 tests of r²SCAN, PBEsol and RPBE on small cells, these settings gave forces within 0.5% of those at 600 eV with the default cores.", "doubts": ["A charged defect's binding here includes the electrostatic potential of a charged line, which depends on the distance to the other core, and in a real crystal on its screening.", "Some of these results are doubtful; see the notes after them."], "charge": {"at_the_core": -1, "in_the_perfect_crystal": -1}, "binding_energy_eV": {"r²SCAN": 1.38, "HSE06": 1.34, "dielectric-dependent r²SCAN hybrid": 1.39}, "agreement": "All find attraction. They span 0.05 eV, or 4% of their mean size.", "second_code": {"about": "r²SCAN single points on the same structures and k-points, in VASP at 520 eV with its own PAW files and from the same starting moments, with the charge −1 on both sides.", "binding_eV": {"VASP": 1.38, "our DFT code": 1.38}}, "by_charge": {"+3": {"r²SCAN at the core": "not calculated", "r²SCAN in the perfect crystal": "leaves holes in a band"}, "+1": {"r²SCAN at the core": "changes the other dislocation's bonds, probably by passing carriers to it", "r²SCAN in the perfect crystal": "1 P + 1 Al at 1.75–1.79 Å, 0.0 μB"}, "0": {"r²SCAN at the core": "changes the other dislocation's bonds, probably by passing carriers to it", "r²SCAN in the perfect crystal": "leaves holes in a band"}, "−1": {"r²SCAN at the core": "1 Al at 1.77 Å, 0.0 μB", "r²SCAN in the perfect crystal": "4 Al at 2.00–2.43 Å, 0.0 μB", "binding_eV": {"r²SCAN": 1.38, "HSE06": 1.34}}, "−3": {"r²SCAN at the core": "2 Al at 1.91–1.92 Å, 0.0 μB, but not stable while the clean core is neutral, so the core itself may hold these carriers", "r²SCAN in the perfect crystal": "not calculated"}}, "charge_levels": {"about": "Transitions between the charges that count, in eV above the perfect crystal's valence edge, so with no shallow, hydrogen-like ones. HSE06 has only the charges that r²SCAN makes stable in or near its gap, at the core or in the crystal. The core's are given only within the window in which the clean core stays neutral, as judged by the clean array's bands and by opening a bond to trap two carriers.", "r²SCAN": {"crystal's_gap": 1.92, "in_the_perfect_crystal": {"+1/−1": 0.33}, "window": [1.04, 1.38], "at_the_core": "none found", "binding_eV_with_the_Fermi_level_at_the_window's_ends": [1.38, 1.38]}, "HSE06": {"crystal's_gap": 2.28, "in_the_perfect_crystal": {"+1/−1": 0.67}, "window": [1.08, 1.72], "at_the_core": "none found", "binding_eV_with_the_Fermi_level_at_the_window's_ends": [1.34, 1.34]}}, "by_place": {"about": "r²SCAN's binding at each unlike place that it relaxed, with the charge −1 there and in the perfect crystal.", "columns": ["x from the core's middle (Å)", "y", "the clean site's volume (% over the crystal's)", "nearest atoms", "binding (eV)"], "rows": [[0.1, -0.1, 4.3, "1 Al at 1.77 Å", 1.38], [-0.6, -1.5, 2.9, "1 Al at 1.80 Å", 0.86], [-0.8, 0.5, 4.7, "1 Al at 1.85 Å", 0.75], [3.7, 1.2, 0.5, "2 Al at 1.85–1.98 Å", 0.39]]}, "structures_in_r²SCAN": {"about": "Of the main states. Atoms are given in Å from the guest, with z along the line, and at the core y normal to {111}. The crystal's nearest neighbours are 2.37 Å apart. An interstitial's clean site is the six nearest atoms of the clean cell. A Löwdin charge depends on its basis, and suits only a comparison of the two places.", "clean_core": {"period_ang": 7.75, "in_7.75_ang_of_line": {"rings_of_3_4_5_or_7_atoms": {"5": 3}, "atoms_without_their_four_usual_neighbours": {"P bonded to 3 Al and 1 P": 2}}, "shortest_and_longest_bonds_ang": {"Al–P": [2.32, 2.46], "P–P": [2.28, 2.28]}, "least_and_greatest_bond_angle_deg": [90, 125]}, "at_the_core": {"ang_from_the_core's_middle": 0.1, "side": "level with its middle", "clean_site's_Voronoi_volume_percent_over_the_crystal's": 4.3, "electron's_potential_energy_at_the_clean_site_over_the_far_atoms'_eV": -0.62, "nearest_atoms": "1 Al at 1.77 Å", "host_atoms_that_moved_over_0.3_bonds": 0, "Lowdin_charge_e": -0.55, "moment_added_to_the_cell_muB": 0.0, "charge_correction_eV": 0.08, "atoms": ["F 0.00 0.00 0.00", "Al 1.34 0.29 1.12", "P -0.40 -0.61 2.64", "Al -2.21 0.36 -1.89", "P 2.87 -0.42 -0.63", "P -0.25 -0.60 -3.00", "P 1.45 2.68 0.88", "Al 1.87 0.34 -2.63", "Al -2.44 0.37 2.16", "P -3.33 -0.43 0.08", "Al -0.36 -2.87 1.85", "P 0.73 -3.50 -0.22", "Al 0.30 3.44 -1.11", "P -1.99 2.70 -1.45", "Al -0.29 -2.89 -2.26", "Al 2.98 -2.77 -0.46", "P -2.04 2.72 2.45", "P 2.87 -0.45 3.08"]}, "in_the_perfect_crystal": {"nearest_atoms": "4 Al at 2.00–2.43 Å", "host_atoms_that_moved_over_0.3_bonds": 0, "Lowdin_charge_e": -0.49, "moment_added_to_the_cell_muB": 0.0, "charge_correction_eV": 0.08, "atoms": ["F 0.00 0.00 0.00", "Al -1.85 -0.78 0.00", "Al 0.12 2.00 0.00", "Al 1.23 -0.87 -1.89", "Al 1.23 -0.87 1.91", "P -2.23 1.58 0.01", "P 1.31 1.51 -2.01", "P -0.99 -1.74 -2.01", "P 1.31 1.51 2.02", "P -0.99 -1.74 2.02", "P 2.42 -1.71 0.01"]}}, "notes_on_the_results": {"doubts": ["In r²SCAN the clean cell would itself take up charge at that Fermi level, so the neutral line isn't the true reference there."]}, "run_times": ["r²SCAN relaxation of the host alone in the dipole's cell, with a search for lower electronic states, in our DFT code (576 atoms): 26 s on one H100.", "a search of a defect's sites and shapes, with the learned potential PET-MAD, 2 runs (576 atoms): 395 to 504 s each on 16 vCPUs (AMD EPYC).", "r²SCAN relaxation of the defect in the dipole's cell, with a search for lower electronic states, in our DFT code, 8 runs (577 atoms): 27 to 57 s each on one H100.", "relaxations with a learned potential, and not DFT, 9 runs (577 atoms): 8 to 15 s each on one shared H100.", "r²SCAN relaxation of the host after the guest has left, in the dipole's cell, with a search for lower electronic states, in our DFT code (576 atoms): 35 s on one H100.", "HSE06 single point of the defect in the dipole's cell, with a search for lower electronic states, in our DFT code, 2 runs (577 atoms): 47 to 49 s each on one H100.", "HSE06 single point of the host alone in the dipole's cell, with a search for lower electronic states, in our DFT code (576 atoms): 45 s on one H100.", "r²SCAN relaxation of carriers that the clean core traps, in the dipole's cell, with a search for lower electronic states, in our DFT code, 2 runs (576 atoms): 28 to 35 s each on one H100.", "HSE06 single point of carriers that the clean core traps, in the dipole's cell, with a search for lower electronic states, in our DFT code (576 atoms): 48 s on one H100.", "dielectric-dependent r²SCAN hybrid single point of the defect in the dipole's cell, with a search for lower electronic states, in our DFT code (577 atoms): 66 s on one H100.", "dielectric-dependent r²SCAN hybrid single point of the host alone in the dipole's cell, with a search for lower electronic states, in our DFT code (576 atoms): 65 s on one H100.", "r²SCAN relaxation of the host alone in the perfect supercell, with a search for lower electronic states, in our DFT code (576 atoms): 24 s on one H100.", "r²SCAN relaxation of the defect in the perfect supercell, with a search for lower electronic states, in our DFT code, 9 runs (577 atoms): 28 to 82 s each on one H100.", "HSE06 single point of the defect in the perfect supercell, with a search for lower electronic states, in our DFT code, 2 runs (577 atoms): 47 to 49 s each on one H100.", "HSE06 single point of the host alone in the perfect supercell, with a search for lower electronic states, in our DFT code (576 atoms): 44 s on one H100.", "dielectric-dependent r²SCAN hybrid single point of the defect in the perfect supercell, with a search for lower electronic states, in our DFT code (577 atoms): 68 s on one H100.", "dielectric-dependent r²SCAN hybrid single point of the host alone in the perfect supercell, with a search for lower electronic states, in our DFT code (576 atoms): 68 s on one H100."]}